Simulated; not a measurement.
{"series": "Substitutional C at the 90° Shockley partial (single period) in diamond-cubic elements", "what_changes": "the host", "about": "These values are gathered from the members' own records, and the series may have further members that aren't given here. A pair of members is compared in the methods that have both. The methods disagree on it if two put it in opposite orders, each by more than any stated margin, and it's otherwise too close to tell if one is within that margin. Signs are counted likewise. A percentage is null where the mean size is within the margin. Agreement between methods doesn't show that they're right.", "quantities": [{"quantity": "the binding energy at the best place found, with the Fermi level at mid-gap unless a note says otherwise, in eV (positive for attraction)", "methods_and_checks": ["Plane-wave PAW DFT, on periodic arrays of dislocations 1 to 4 nm apart. r²SCAN relaxed the structures, and the other methods are single points. This kind of calculation missed its small check against measurements. In Si, r²SCAN binds neutral O 44% and neutral B 90% more strongly than measured, and neutral Au 53% more weakly, though measurements average over sites. A weaker check of sites, mostly against images of nitride alloys, passed with 9 of 10: in eight cases in GaN, AlN and diamond (four from one experiment) r²SCAN puts the solute on the observed side of the core, as its size alone would, and in GaN it picks the dislocation that gathers more Al, but not the one that gathers more Mg. Binding energies in other hosts, and the charge levels, are unchecked."], "members": [{"member": "Si", "r²SCAN": 0.94, "HSE06": 0.97, "dielectric-dependent r²SCAN hybrid": 0.97}, {"member": "Ge", "note": "Its record lists doubts.", "r²SCAN": 0.82, "HSE06": 0.87, "dielectric-dependent r²SCAN hybrid": 0.84}], "agreement": {"margin": 0.03, "all methods": {"on_each_member's_sign": {"agree": 2, "disagree": 0}, "on_each_pair's_order": {"agree": 1, "disagree": 0}}, "HSE06 against r²SCAN": {"on_each_member's_sign": {"agree": 2, "disagree": 0}, "on_each_pair's_order": {"agree": 1, "disagree": 0}, "mean_difference": 0.04, "mean_absolute_difference_as_percent_of_the_mean_size": 4.5, "mean_absolute_difference_in_changes_between_members_as_percent_of_their_mean_size": 16.7}, "dielectric-dependent r²SCAN hybrid against r²SCAN": {"on_each_member's_sign": {"agree": 2, "disagree": 0}, "on_each_pair's_order": {"agree": 1, "disagree": 0}, "mean_difference": 0.025, "mean_absolute_difference_as_percent_of_the_mean_size": 2.8, "mean_absolute_difference_in_changes_between_members_as_percent_of_their_mean_size": 8.3}}}]}